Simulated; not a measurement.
{"formula": "NiFe2(PO4)2", "space_group": "P2_1/c", "property": "lattice thermal conductivity", "of": {"temperature_K": 600}, "method": {"name": "the phonons' Boltzmann equation with three-phonon, four-phonon and isotope scattering but none by spins, and wave-like tunnelling between branches, on forces from r²SCAN+U", "program": "The DFT code, phono3py 4.13 and FourPhonon 1.3, with our own scripts for the force constants", "known_error": "In our test of r²SCAN near 300 K on 44 crystals that are bonded in three dimensions, it lay typically 13% above single crystals' measured values and 50% above polycrystals', and one in ten was off by a factor of 2. None of those was a metal or a magnet, or held hydrogen."}, "notes": ["The crystal is taken as perfectly ordered, and any mixing of its elements on one kind of site, as in a solid solution, would usually lower the conductivity, and greatly if their masses differ widely.", "The conductivity is a mean over directions, for the perfect lattice as it is at 0 K, whether or not that survives to this temperature.", "The force constants were fitted to the forces in 70 randomly displaced supercells, with Born charges found by perturbation theory with PBEsol+U, on the crystal as relaxed in that, with a U of 3.5 eV on Fe and 6.2 eV on Ni.", "The strongest bonds set the cubic forces' share, which says little of a loosely held atom.", "The carriers' medians are weighted by the heat that each mode carries, and that of the free path needn't be the product of the other two. These medians follow whichever modes still carry the heat, so more scattering can raise them.", "Branches are counted from the lowest at each wavevector.", "The phonons' mesh has 189 wavevectors, and a listed mode's share of the heat is that of all its equivalent wavevectors together. The modes nearest Γ also stand for the longer waves that the mesh misses, so their shares, and those of the lowest frequencies, depend on the mesh.", "Tunnelling between branches is in the conductivity, and is left out of the shares of the heat and of the medians.", "An element's sites are numbered in the order in which the structure lists them.", "The heat capacity and the diffusivity too are the vibrations' alone.", "Wavevectors q are in the reciprocal axes of the conventional cell.", "The remaining notes are on the crystal's structure and ground state.", "In our tests on oxides, the gap in r²SCAN with a U missed measured ones by 0.5 eV on average, and was about as often too wide as too narrow.", "r²SCAN+U can choose the wrong magnetic order, or give one to a crystal that really has none."], "caution": "The crystal's structure or ground state is in some doubt; see the notes after the results.", "structure": {"cell": {"a": 6.035, "b": 4.713, "c": 10.406, "beta": 90.81}, "sites": [["Ni", "2a", 0, 0, 0], ["Fe", "4e", 0.2637, 0.0241, 0.718], ["P", "4e", 0.2375, 0.5746, 0.9027], ["O", "4e", 0.0272, 0.7264, 0.8413], ["O", "4e", 0.2202, 0.2485, 0.399], ["O", "4e", 0.2442, 0.6949, 0.0402], ["O", "4e", 0.4289, 0.6829, 0.8204]], "relaxed_in": "r²SCAN+U (U = 2.4 eV on Ni and 2.5 eV on Fe)", "starting_structure": "a calculated one from the Materials Project"}, "values": {"conductivity_W_per_m_K": 3.2, "conductivity_by_axis_W_per_m_K": {"a": 2.9, "b": 3.8, "c": 2.8}, "principal_conductivities_W_per_m_K": [2.3, 3.4, 3.8], "isotopically_pure_conductivity_W_per_m_K": 3.2, "conductivity_in_100_nm_grains_W_per_m_K": 2.7, "conductivity_by_axis_within_one_100_nm_grain_W_per_m_K": {"a": 2.4, "b": 3.2, "c": 2.4}, "frequency_below_which_heat_is_carried_in_100_nm_grains_cm-1": {"50%": 76, "90%": 190}, "percent_of_heat_by_the_lowest_three_branches_in_100_nm_grains": 65, "lattice_thermal_diffusivity_mm2_per_s": 0.99, "isochoric_heat_capacity_MJ_per_m3_K": 3.19, "heat_carriers": {"median_free_path_nm": 15, "median_speed_km_per_s": 3.1, "median_lifetime_ps": 4.2, "percent_of_heat_capacity_that_carries_half_the_heat": 0.77}, "frequency_below_which_heat_is_carried_cm-1": {"50%": 68, "90%": 168}, "percent_of_heat_by_frequency_cm-1": {"0 to 25": 7, "25 to 50": 21, "50 to 75": 29, "75 to 100": 16, "100 to 125": 10, "125 to 150": 4, "150 to 175": 3, "175 to 200": 2, "200 to 225": 1, "225 to 250": 1, "over 250": 5}, "percent_of_heat_by_branch": {"1": 28, "2": 26, "3": 17, "4": 7, "5": 4, "6": 2, "7 to 78": 16}, "modes_that_carry_the_most_heat": [{"branch": 3, "at": "q = (0, 1/9, 0)", "equivalent_wavevectors": 2, "frequency_cm-1": 54, "speed_km_per_s": 6.5, "lifetime_ps": 13, "percent_of_heat": 4.9}, {"branch": 2, "at": "q = (0, 1/9, 1/3)", "equivalent_wavevectors": 4, "frequency_cm-1": 46, "speed_km_per_s": 3.5, "lifetime_ps": 13, "percent_of_heat": 3.1}, {"branch": 2, "at": "q = (1/7, 1/9, 0)", "equivalent_wavevectors": 4, "frequency_cm-1": 44, "speed_km_per_s": 3.8, "lifetime_ps": 13, "percent_of_heat": 3.1}, {"branch": 1, "at": "q = (1/7, 0, 0)", "equivalent_wavevectors": 2, "frequency_cm-1": 23, "speed_km_per_s": 3.0, "lifetime_ps": 37, "percent_of_heat": 2.9}, {"branch": 3, "at": "q = (1/7, 0, 0)", "equivalent_wavevectors": 2, "frequency_cm-1": 52, "speed_km_per_s": 6.5, "lifetime_ps": 7.7, "percent_of_heat": 2.9}, {"branch": 1, "at": "q = (0, 0, 1/3)", "equivalent_wavevectors": 2, "frequency_cm-1": 34, "speed_km_per_s": 3.2, "lifetime_ps": 14, "percent_of_heat": 2.1}, {"branch": 3, "at": "q = (1/7, 1/9, 0)", "equivalent_wavevectors": 4, "frequency_cm-1": 69, "speed_km_per_s": 5.7, "lifetime_ps": 4.0, "percent_of_heat": 2.1}, {"branch": 1, "at": "q = (0, 1/9, 0)", "equivalent_wavevectors": 2, "frequency_cm-1": 21, "speed_km_per_s": 2.8, "lifetime_ps": 29, "percent_of_heat": 2.0}], "heat_capacity_weighted_anharmonic_linewidth_percent_of_frequency": 3.9, "cubic_forces_at_classical_thermal_displacements_percent_of_harmonic": 19, "four_phonon_percent_of_heat_carrying_phonons_scattering": 12, "tunnelling_percent_of_conductivity": 18}, "ground_state": {"method": "r²SCAN+U", "program": "dft", "energy_above_hull_meV_per_atom": 0, "magnetic_order": "ferrimagnetic", "kind_of_order_is_decided_in_this_method": false}, "notes_on_the_results": {"notes": ["The direction of the lowest principal value lies 41° from the normal to a and b.", "The forces are those of the ferrimagnetic state that was calculated, at 0 K. Its spins or orbitals then have less symmetry than the crystal, so the fit averages the force constants over their domains, and misses the harmonic forces by 0.4%. Heat that the spins carry is left out, and so is their scattering of phonons. That scattering would lower the lattice's part, above all where the spins are disordered. In our test at 300 K, MnF₂, MnO and MnTe, and NiO and Fe₂O₃ with a U, came out at 0.7 to 1.4 times their measured conductivities, but Cr₂O₃ at 3.4 times.", "The conductivity would be 12% higher without four-phonon scattering, and unchanged in the relaxation-time approximation.", "Our own correction for the longest sound waves, which phono3py's mesh samples poorly, gives 13% of the conductivity.", "The grains' walls are taken to scatter every phonon. The conductivity in grains includes 0.57 W/(m K) of tunnelling, which was calculated again with the walls' scattering added to the modes' widths. The values by axis within one grain include tunnelling.", "Tunnelling isn't calculated again for the mean values without four-phonon scattering and with one isotope of each element, but is held at 0.56 W/(m K).", "By the fitted force constants, the lowest optical mode at Γ is 84 cm⁻¹, moving the atoms mostly along a, with 37% of its kinetic energy on O (10% on O1), 25% on Ni, 21% on P and 17% on Fe; and the lowest mode of the waves that double the cell, at q = (0, 0, 1/2), is 50 cm⁻¹, moving the atoms mostly along a, with 34% of its kinetic energy on O, 31% on Fe, 17% on P and 17% on Ni. A mode can be low because its atoms are heavy, so these shares needn't show which atom is held most loosely.", "A separate calculation of its harmonic spectrum, by frozen waves, found no imaginary mode at its own wavevectors.", "The remaining notes are on the crystal's structure and ground state.", "The magnetic order is undecided, since the lowest states are too close to rank with confidence."]}, "run_times": {"this_property": ["Drawing of randomly displaced supercells: 2 s on 4 vCPUs (AMD EPYC).", "r²SCAN+U single point, 74 runs (spin-polarised): from 32 s (104 atoms, 2 k-points) to 2.6 min (130 atoms, 4 k-points) on 16 vCPUs (AMD EPYC), summing to 90 min.", "PBEsol+U single point, 2 runs (26 atoms, 36 k-points, spin-polarised): 41 to 53 s each on 4 vCPUs (AMD EPYC).", "PBEsol+U single point (26 atoms, 120 k-points, spin-polarised): 34 s on 16 vCPUs (AMD EPYC).", "PBEsol+U search for the lowest filling of the orbitals (26 atoms, 8 k-points, spin-polarised, light settings): 47 s on 4 vCPUs (AMD EPYC).", "PBEsol+U relaxation (26 atoms, 36 k-points, spin-polarised, 5 steps): 32 s on 16 vCPUs (AMD EPYC).", "PBEsol+U single point with band energies, 2 runs (26 atoms, 120 k-points, spin-polarised): 46 s (bands at 50 k-points) and 55 s (bands at 93 k-points) on 16 vCPUs (AMD EPYC).", "PBEsol+U DFPT permittivity and Born charges with their ground state (26 atoms, 48 k-points, 192-point k-mesh for the field's response in a reduced basis, spin-polarised): 5.7 min on 16 vCPUs (AMD EPYC).", "phono3py and FourPhonon, phonon Boltzmann transport with three-phonon scattering and randomly sampled four-phonon processes, after a fit of force constants to given forces (26 atoms, 189 three-phonon q-points): 7.9 min on 16 vCPUs (AMD EPYC).", "Together these used 29 vCPU-hours."]}}